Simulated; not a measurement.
{"formula": "InBi", "space_group": "Fm-3m", "property": "relaxed structure and formation energy", "method": {"name": "r²SCAN+rVV10", "program": "our DFT code"}, "notes": ["The values with spin–orbit coupling rest on a further run, with no atom moved. All the others leave it out. In our tests on six compounds, our DFT code and VASP differed by 0.01 eV per atom on average in the coupling's effect on the formation energy.", "The hull is built from a list of measured and predicted phases of these elements, in the same method. Most of those were relaxed by a learned potential and then loosely by DFT, which in a few left the potential's cell as it was.", "Without spin–orbit coupling, which lowers free atoms of Tl, Pb, Bi and Po, the cohesive energy is too high.", "The states at the Fermi level are averaged over about 0.1 eV.", "The formation energy is relative to fcc In and rhombohedral Bi."], "caution": "Some of these results are doubtful; see the notes after them.", "structure": {"cell": {"a": 6.219}, "sites": [["In", "4a", 0, 0, 0], ["Bi", "4b", 0.5, 0.5, 0.5]], "relaxed_in": "r²SCAN+rVV10", "before_relaxation": {"source": "a calculated one from the Alexandria database", "space_group": "Imm2", "cell": {"a": 4.51, "b": 12.058, "c": 6.862}, "sites": [["In", "2a", 0, 0, 0], ["In", "4d", 0, 0.3358, 0.2293], ["Bi", "2a", 0, 0, 0.5478], ["Bi", "4d", 0, 0.353, 0.7024]]}}, "values": {"formation_energy_eV_per_atom": 0.021, "energy_above_hull_meV_per_atom": 60, "cohesive_energy_eV_per_atom": 2.58, "band_gap_eV": 0.0, "states_at_fermi_level_per_eV_per_atom": 0.61, "unenhanced_sommerfeld_coefficient_mJ_per_K2_per_mol_of_atoms": 1.44, "density_g_per_cm3": 8.94, "volume_Å3_per_atom": 30.07, "magnetic_order": "none", "formation_energy_with_spin_orbit_eV_per_atom": -0.024, "band_gap_with_spin_orbit_eV": 0.0, "states_at_fermi_level_with_spin_orbit_per_eV_per_atom": 0.45, "dimensions_of_bonding": 3, "is_polar": false, "nearest_neighbours_Å": {"In–Bi": 3.11}, "neighbours": {"In": "6 Bi at 3.11 Å [octahedron]", "Bi": "6 In at 3.11 Å [octahedron]"}, "lowest_mixture_of_other_formulas": [{"formula": "Bi", "share_of_atoms": 0.5}, {"formula": "In", "share_of_atoms": 0.5}], "energy_above_that_mixture_meV_per_atom": 21}, "measured": ["Measured on InBi (P4/nmm): volume 29.88 Å³/atom (diffraction)."], "notes_on_the_results": {"notes": ["DFT reaches this structure both by itself and after a learned potential has taken the relaxation's first steps. No distortion of lower symmetry was looked for, except any that an order of spins or orbitals brings, so the crystal may be unstable against one.", "The crystal's relaxation began in space group Imm2 with 6 atoms in the primitive cell, and ended within 0.03 Å of the higher symmetry of space group Fm-3m.", "The crystal lies 60 meV per atom above another structure of this formula, one from the Materials Project in space group F-43m. That structure has a formation energy of −0.040 eV per atom and 37.9 Å³ per atom, and is listed with 2 atoms in its primitive cell. On its own mesh of k-points, that structure's gap is zero in r²SCAN+rVV10.", "Another structure of this formula, a measured one (COD 9008957) in space group P4/nmm, lies 47 meV per atom below the crystal.", "No moments survive from a start with parallel spins.", "Spin–orbit coupling's change in the states at the Fermi level is so large that it may come from a sharp peak in the density of states, and is then unreliable."], "on_the_method": {"known_error": "On compounds with a large volume per atom in our tests, it missed measured formation enthalpies by 0.06 eV per atom and volumes by 1.7% on average. Its competing phases and elements may have used any of our builds. Put on one zero, their energies agreed within 0.13 meV per atom in nine of ten, but about one magnetic run in fifty ended in another state."}}, "run_times": {"relaxation_and_ground_state": ["The learned potential PET-MAD, first guess at the structure, which DFT may not use (6 atoms): 12 s on 4 vCPUs (AMD EPYC).", "Our DFT code, r²SCAN+rVV10 single point, 11 runs: from 4 s (2 atoms, 1,024 k-points, light settings) to 32 s (6 atoms, 200 k-points, spin-polarised, light settings) on 4 vCPUs (Intel Xeon), summing to 3.6 min.", "Our DFT code, r²SCAN+rVV10 single point, 5 runs (spin-polarised, light settings): from 10 s (6 atoms, 200 k-points) to 27 s (12 atoms, 120 k-points) on 16 vCPUs (Intel Xeon), summing to 75 s.", "Our DFT code, r²SCAN+rVV10 relaxation, 5 runs (6 atoms): from 4 s (192 k-points, 4 steps) to 21 s (240 k-points, 10 steps) on 16 vCPUs, summing to 58 s.", "Our DFT code, r²SCAN+rVV10 relaxation, 3 runs: from 8 s (2 atoms, 12×12×12 k-mesh, 2 steps) to 28 s (6 atoms, 80 k-points, 8 steps) on 4 vCPUs (Intel Xeon), summing to 52 s.", "Our DFT code, r²SCAN+rVV10 single point with band energies (2 atoms, 9×9×9 k-mesh, bands at 132 k-points): 8 s on 4 vCPUs (Intel Xeon).", "Our DFT code, r²SCAN+rVV10 single point with density of states (2 atoms, 13×13×13 k-mesh): 17 s on 4 vCPUs (Intel Xeon).", "Our DFT code, r²SCAN+rVV10+SOC single point with density of states (2 atoms, 13×13×13 k-mesh): 9 s on 16 vCPUs (Intel Xeon).", "Together these used 58 vCPU-minutes."]}}